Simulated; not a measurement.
{"formula": "Ca3Al2P4", "space_group": "C2/c", "property": "barrier to an ion's migration", "of": {"ion": "P", "charge": -3, "mechanism": "vacancy", "path": "the easiest"}, "method": {"name": "HSE06 in a supercell, on paths from nudged elastic bands in the learned potential PET-MAD", "program": "The DFT code, with UPET 0.3.1 and ASE 3.30 for the paths", "known_error": "In our tests on 21 barriers of charged defects in insulators, nearly all of them vacancies, HSE06 missed the measured one by 0.16 eV on average and was too low in 17, where r²SCAN missed by 0.13 eV; none of those had a charge of over 2, for which supercells err more."}, "notes": ["The barrier is the least energy, above the lowest form of one isolated vacancy, at which the hops that were found join into an endless path. The energy to make the vacancy, its binding to other defects, and zero-point motion are left out.", "The potential's own figures come from structures that the learned potential PET-MAD relaxed and DFT didn't. The potential was trained on r²SCAN, and has no notion of charge.", "HSE06 samples the supercell's whole zone with one special k-point.", "An element's sites are numbered in the order in which the structure lists them.", "The search follows a limited number of forms and hops, and can miss a lower path.", "Fixed settings of the search for hops, unless a run says otherwise: BFGS relaxes the defect's forms to 0.015 eV/Å or for 150 steps, whichever comes first. Each hop is first relaxed halfway along, in up to 5 of the roomiest ways past the atoms in between. Only hops that may bear on a barrier, and a few more, get a band, by one of those ways. Another way gets one only if its middle lies below that band's top, so a lower way can be missed. A band starts with 5 to 9 images between its ends, and has springs of 1 eV/Å² and the improved tangent. FIRE moves it to 0.3 eV/Å or for 25 steps, and then, with its top image climbing and looser limits for the others, to 0.04 eV/Å or for 80 steps. A band that passes a resting place is split there. A top image that hasn't settled is then moved on its own, by BFGS. A hop is given up if its ends relax to other places, if over 0.12 eV/Å is left on its top image, or if an atom jumps over 2.2 Å between images. In a larger cell BFGS relaxes each form and saddle to 0.01 eV/Å or for 110 steps, with a saddle kept from moving along its unstable mode, or along its band if none is found. It counts as lost there if its fastest atom's distance to one of its 4 nearest neighbours changes by over 0.3 Å. Any band still running 120 minutes into the search is stopped, and so is any relaxation at 180 minutes.", "Fixed settings of the denser bands in PET-MAD: up to 12 hops that still have no saddle, and may decide the easiest path or the barrier that was asked for, get such bands from two starts, and keep the lower. Those have 7 to 35 images between their ends, whatever number the run has set, and springs of 5 eV/Å². FIRE moves them whole for up to 250 steps, and only then do their top images climb, by BFGS. They are given up 220 minutes into the search, and in this potential the search's other two limits on time are 180 minutes longer than usual.", "Fixed settings of DFT's correction of a hop: it takes up to 10 quasi-Newton steps, which start from the potential's force constants and move no atom over 0.2 Å. They end once the next is predicted to change the energy by under 0.02 eV, or 0.06 after the last that is allowed, and that change is added. A saddle whose first forces reach 0.15 eV/Å (rms) is also tested by a step off it, if any step is left. HSE06 takes its own such steps after the semilocal functional's, from that one's geometry and force constants wherever it has settled the cell.", "The remaining notes are on the crystal's structure and ground state.", "The gap in r²SCAN is typically 20 to 30% too narrow, by our tests."], "caution": "Some of these results are doubtful; see the notes after them.", "values": {"barrier_eV": 0.88, "path_crosses_the_crystal": "along c", "hops_calculated_in_DFT": [{"between": "P2 and P2", "length_Å": 3.64, "direction": "in the bc plane", "saddle_above_the_lowest_form_eV": 0.88}], "energy_above_the_lowest_form_eV": {"P2": 0.0, "P1": 0.43}, "neighbours_of_the_moving_ion": {"at_the_limiting_saddle": "2 Al at 2.24 to 2.43 Å and 2 Ca at 2.68 to 2.99 Å", "nearest_other_atom_there": "Ca at 3.50 Å", "nearest_Al_there_had_they_not_moved": "1.88 to 2.66 Å", "nearest_Al_when_it_is_on_its_lattice_site": "2 at 2.36 Å"}, "by_the_learned_potential_alone": {"barrier_without_size_correction_eV": 2.01, "energies_along_the_limiting_hop_without_size_correction_eV": [0.0, 0.15, 0.83, 1.77, 2.01, 1.91, 0.98, 0.2, 0.0], "limiting_hop_bows_by_Å": 0.6}}, "structure": {"cell": {"a": 12.631, "b": 9.821, "c": 6.46, "beta": 90.39}, "sites": [["Ca", "4e", 0, 0.0986, 0.25], ["Ca", "8f", 0.1206, 0.3708, 0.972], ["Al", "8f", 0.2037, 0.124, 0.5892], ["P", "8f", 0.1136, 0.3281, 0.4765], ["P", "8f", 0.1558, 0.0859, 0.9359]], "relaxed_in": "r²SCAN", "starting_structure": "a calculated one from the Materials Project"}, "ground_state": {"method": "r²SCAN", "program": "dft", "energy_above_hull_meV_per_atom": 0, "magnetic_order": "none"}, "notes_on_the_results": {"notes": ["The supercell has 72 atoms and repeats every 11.8 Å, with the crystal's lattice held. The vacancy is made by removing P³⁻, against a uniform background charge, so no polaron goes with it. A real vacancy may take a lower charge than that. The lattice is r²SCAN's, and HSE06's own could give another barrier. The potential has no notion of charge, so its own energies may be those of another charge.", "As the potential relaxes it in this supercell, without DFT, the vacancy is lowest at P2. It is 0.31 eV higher at P1. As DFT relaxed P2, an atom moved 0.9 Å, so its energy may be another form's.", "The barrier isn't corrected for the strain between the defect and its periodic copies, which is often worth 0.1 eV. The potential's correction, from a cell of 288 atoms (18.0 Å), wasn't applied, since the potential misses HSE06's energy for a form or saddle here by over 0.2 eV. By a sum over point charges, the charge's interaction with its copies makes the barrier too high by about 1.2 eV divided by the static permittivity, which wasn't calculated.", "For comparison, r²SCAN by the DFT code puts the limiting saddle 0.90 eV above the same form of the vacancy, in the same supercell, where HSE06 has 0.88.", "On the vacancy and the saddle as r²SCAN had relaxed them, HSE06 found forces of 0.05 and 0.03 eV/Å (rms), for which the change from relaxing, under 0.02 eV, was only estimated.", "Of 19 candidate hops, the potential has a finished band for 9. With no correction for the cell's size, it has the limiting hop's top at 2.01 eV. The lowest hops that this calculation left to the potential are one from P2 to P1, of 3.90 Å, with its top at 2.58 eV; one from P1 to P1, of 4.08 Å along [102], at 2.74 eV; one from P2 to P1, of 3.84 Å, at 2.78 eV. Those with no finished band include one from P2 to P1, of 4.19 Å, whose roughly relaxed middle lies at 3.68 eV.", "In the supercell the potential has 2.01 eV for the saddle that limits its own easiest path, and on the same structures, with no atom moved, a second potential, PET-OMat, has 1.99 eV."]}, "run_times": {"this_property": ["HSE06 single point, 4 runs: from 20 s (18 atoms, 18 k-points) to 81 s (71 atoms, 1 k-point, charged cell) on 16 vCPUs (Intel Xeon), summing to 3.6 min.", "r²SCAN single point, 20 runs: from 16 s (18 atoms, 18 k-points) to 60 s (71 atoms, 1 k-point, charged cell) on 4 vCPUs (Intel Xeon), summing to 14 min.", "The learned potential PET-MAD, relaxations and nudged elastic bands for a vacancy's hops, then single points of the smaller cell in PET-OMat (71 atoms, at least 9 paths, minima and saddles relaxed again with 287 atoms): 6.5 min on 16 vCPUs (Intel Xeon).", "The learned potential PET-MAD, finite-difference Hessian to precondition DFT's steps, 3 runs (71 atoms): 54 to 68 s each on 4 vCPUs (AMD EPYC), summing to 2.9 min.", "Together these used 3.8 vCPU-hours."]}}